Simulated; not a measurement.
{"formula": "Ca2Pd4GaGe3", "space_group": "P-4m2", "property": "optical response and colour of a metal", "method": {"name": "r²SCAN", "program": "dft", "known_error": "In our tests on 21 metals, its reflectance near 633 nm missed the measured one by 4 percentage points in the median, but by 19 to 28 in copper, TiN and AuAl₂, and in an earlier test by 38 in VN."}, "notes": ["The spectrum is that of independent particles, without local fields or spin–orbit coupling. The free electrons' damping isn't calculated, but taken as 0.1 eV. The transitions between bands are smeared by 0.1 eV, and their lifetimes, which would smooth peaks and dips, are left out.", "A reflectance is a flat surface's at normal incidence, and the colour is that of its mirror reflection in daylight. They and ε are means over polarisations. The film is free-standing and has that mean ε, and the sunlight is AM1.5G. The sphere is far smaller than the wavelength, and a value for a range is a mean over photon energy.", "The lowest plasmon is taken as the first energy at which ε₁ rises through zero with an ε₂ under 2, or under 5 if that zero is sharp. The strongest peak of energy loss can lie far higher. Over 8 eV ε₁ often grazes zero, so the plasmon can be many eV wide, and another zero could have counted. Its energy hasn't been tested against measurement."], "structure": {"cell": {"a": 4.252, "c": 10.349}, "sites": [["Ca", "2g", 0, 0.5, 0.2509], ["Pd", "1a", 0, 0, 0], ["Pd", "1b", 0.5, 0.5, 0], ["Pd", "2g", 0, 0.5, 0.6336], ["Ga", "1c", 0.5, 0.5, 0.5], ["Ge", "1d", 0, 0, 0.5], ["Ge", "2g", 0, 0.5, 0.8711]], "relaxed_in": "r²SCAN", "starting_structure": "a calculated one from the Alexandria database"}, "values": {"unscreened_plasma_energy_of_free_electrons_eV": 5.17, "least_unscreened_plasma_energy_over_polarisations_eV": 4.14, "polarisation_of_plasmon_and_onset": "across c", "lowest_plasmon_eV": 13.08, "interband_onset_eV": null, "reflectance_percent": {"450 nm": 55, "550 nm": 71, "633 nm": 73, "650 nm": 73}, "permittivity_at_633_nm": {"ε1": -14, "ε2": 12}, "interband_ε2": {"0.5 eV": 82, "0.75 eV": 54, "1 eV": 30, "1.25 eV": 24, "1.5 eV": 18, "2 eV": 11, "3 eV": 4.2, "5 eV": 6.4}, "plasmonic_quality_−ε1/ε2_at_633_nm": 1.2, "colour_CIELAB": {"L*": 87, "a*": -3, "b*": 13, "C*": 13}, "sunlight_absorbed_by_an_opaque_piece_percent": 30, "daylight_through_a_10_nm_film_percent": 40, "width_of_hyperbolic_range_eV": 0.0, "absorption_of_a_small_sphere_in_water_um2_per_um3": {"400 to 700 nm": 37, "700 to 1350 nm": 4.4}, "mean_interband_ε2_from_800_to_2500_nm": 39}, "ground_state": {"method": "r²SCAN", "program": "dft", "energy_above_hull_meV_per_atom": 29, "magnetic_order": "none"}, "notes_on_the_results": {"notes": ["The free electrons' plasma energy is 5.17 eV (5.6 across c and 4.1 along c). The plasmon is given for light polarised across c, where the crystal conducts best. That polarisation's ε₁ first rises through zero at 3.69 eV, but with an ε₂ of 5.1 that is too damped to count as a plasmon. The lowest zero that is sharp, or has little loss, is the plasmon at 13.08 eV. By axis, the lowest plasmons are: none under 8 eV (a zero at 3.69 eV is too damped) across c and 3.19 eV along c.", "Up to 8 eV, the mean ε₂ of the transitions between bands has a local peak of 6.4 at 5.0 eV. For light polarised across c, the ε₂ of the transitions between bands is already over 1 at 0.3 eV, the lowest energy that is looked at, so no onset is given. A clear window, in which it stays under 1 just above the plasmon, is looked for only where the plasmon lies under 5 eV.", "At 633 nm, depending on the polarisation, it reflects 72% across c and 75% along c, a contrast of 3 points.", "Between 0.5 and 5 eV, a small sphere of it in water absorbs with its most prominent peak at 2.89 eV, where its cross-section for each volume is 72 μm² per μm³ and ε is −3.3 + 3.1i for the polarisation that absorbs most. The sphere's plasmon needs ε₁ near −3.5 and a small ε₂.", "From 5.06 eV to 6.25 eV, ε₁ is negative for one polarisation and positive for another, and that is the widest of several such stretches. But to count as hyperbolic it has to be larger in size than ε₂ in both, and no such range is 0.05 eV wide. Within that stretch it comes nearest at 5.34 eV, where ε is 0.72 + 6.0i across c and −0.85 + 7.1i along c."]}, "run_times": {"this_property": ["r²SCAN single point with independent-particle optics (10 atoms, 294 k-points, 147-point k-mesh for the optics, 163 bands, k·p interpolation between the k-points): 3.0 min on 4 vCPUs (Intel Xeon)."]}}